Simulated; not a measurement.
{"formula": "EuYbI4", "space_group": "P2/m", "property": "electric field gradients and quadrupole couplings", "method": {"name": "r²SCAN+rVV10", "program": "dft", "known_error": "In our tests on 74 crystals, none a known magnet or with a U, 83 quadrupole couplings lay typically 10% from the measured ones, but small ones can be far off, and in four salts with nearly degenerate d orbitals Fe's Mössbauer splittings were mostly 1.6 to 3 times too large."}, "notes": ["The gradients are for atoms at rest. Vzz is the tensor's principal value of largest size. A coupling is the size of eQVzz/h, for the isotope's tabulated quadrupole moment Q (Stone, IAEA, INDC(NDS)-0833, 2021). A site's number counts its element's sites in the structure's order.", "Spin–orbit coupling is left out, which can move the gradients at and beside Eu, Yb and I. In our tests it moved some heavy elements' by next to nothing, and Bi's in Bi₂Se₃ by over half.", "We haven't compared a gradient at Eu with measurement, so the known error doesn't cover it.", "The gradients are those of the magnetic state, whose order, uneven filling of the orbitals or slight distortion can give a site a gradient or an asymmetry that the structure's symmetry forbids. Where it makes a site's atoms differ, the largest is given. An NQR line leaves out the hyperfine field of that order, which would split it.", "The remaining notes are on the crystal's structure and ground state.", "r²SCAN can make the volume of a compound of divalent Eu 5% too small. r²SCAN binds trivalent Yb too weakly, by about 0.6 eV for each Yb atom beyond its usual error, and divalent YbCl₂ by 0.4, in our tests against measurement.", "r²SCAN puts europium's and ytterbium's filled 4f states too high, so the real gap may be much wider than r²SCAN's.", "The ground state's two gaps alone don't show whether spin–orbit coupling has inverted the bands.", "With spin–orbit coupling a gap in r²SCAN+rVV10 is usually too narrow, unless the bands are inverted, so it needn't be nearer the real one than the gap without.", "r²SCAN+rVV10 can choose the wrong magnetic order, or give one to a crystal that really has none."], "caution": "The crystal's structure or ground state is in some doubt; see the notes after the results.", "values": {"sites": {"Eu": {"Vzz_1e21_V_per_m2": -1.86, "asymmetry": 0.46, "isotope": "151Eu", "quadrupole_coupling_size_MHz": 40.7, "highest_NQR_line_MHz": 11.8}, "Yb": {"Vzz_1e21_V_per_m2": null}, "I1": {"Vzz_1e21_V_per_m2": 3.6, "asymmetry": 0.76, "Vzz_axis": "along b", "isotope": "127I", "quadrupole_coupling_size_MHz": 60.0, "highest_NQR_line_MHz": 16.5}, "I2": {"Vzz_1e21_V_per_m2": 2.79, "asymmetry": 0.69, "Vzz_axis": "at 15° to its shortest bond (to Yb)", "isotope": "127I", "quadrupole_coupling_size_MHz": 46.4, "highest_NQR_line_MHz": 12.9}}}, "structure": {"cell": {"a": 6.988, "b": 4.508, "c": 7.852, "beta": 90.2}, "sites": [["Eu", "1a", 0, 0, 0], ["Yb", "1f", 0, 0.5, 0.5], ["I", "2m", 0.2543, 0, 0.3437], ["I", "2n", 0.2618, 0.5, 0.8225]], "relaxed_in": "r²SCAN+rVV10", "starting_structure": "a calculated one from the Open Quantum Materials Database"}, "ground_state": {"method": "r²SCAN+rVV10", "program": "dft", "energy_above_hull_meV_per_atom": 8, "magnetic_order": "ferromagnetic", "kind_of_order_is_decided_in_this_method": false}, "notes_on_the_results": {"notes": ["In 10²¹ V/m², Vzz comes out as +1.24 (asymmetry 0.57) at Yb. That isn't given as a value, since the f shell may be partly filled, and this calculation can't be relied on for which of its orbitals are filled.", "By Löwdin's projections, I1's p orbital along the axis of Vzz holds 1.75 electrons, and the two across it 1.76 each on average; I2's p orbital along the axis of Vzz holds 1.76 electrons, and the two across it 1.76 each on average. These counts move charge from anions to cations, so they compare only between sites with like neighbours, and to about 0.03 electron. In our tests an imbalance of under 0.2 electron followed the gradient poorly.", "The remaining notes are on the crystal's structure and ground state.", "The magnetic order is undecided, since the lowest states are too close to rank with confidence.", "The gap depends on the order: in r²SCAN+rVV10 and on the same k-points, another state, with opposed spins and no net moment, has a gap that is 0.05 eV wider."]}, "run_times": {"this_property": ["r²SCAN+rVV10 single point with electric field gradients (6 atoms, 168 k-points, spin-polarised): 40 s on 16 vCPUs (Intel Xeon).", "r²SCAN+rVV10 single point (6 atoms, 168 k-points, spin-polarised): 30 s on 16 vCPUs (Intel Xeon).", "Together these used 19 vCPU-minutes."]}}